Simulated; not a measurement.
{"formula": "K4Be3O5", "space_group": "C2/c", "property": "Seebeck coefficient against doping and temperature", "of": {"carriers": "holes"}, "method": {"name": "Boltzmann equation at a constant relaxation time, on r²SCAN's bands with spin–orbit coupling", "program": "The DFT code and BoltzTraP2 26.3.1", "known_error": "In our only tests with gaps over 1 eV in r²SCAN, on three oxides and TiCoSb, whose gaps reach 2.2 eV, it fell short of all 14 measured coefficients, typically by a third. Our checks add no k-points between the lines that a note describes, so a value can occasionally be off by several times what they show, above all where many bands cross near an edge, as in a supercell."}, "notes": ["Each mass is that of one parabolic band with as many holes and the same conductivity or Seebeck coefficient.", "The values without an axis are for grains of all orientations side by side. In so low a symmetry the axes are the conductivity's principal ones, which are found anew at each doping and temperature.", "While one sign of carrier conducts, the coefficient depends on how the relaxation time changes with energy, and not on its length. The second set of values has scattering in proportion to the density of states, which in doped crystals missed measurements by more, nearly always falling short, and sometimes had the wrong sign.", "Doping only moves the Fermi level in the static crystal's bands, which is crude at 10²¹ per cm³. Phonon drag and polarons are left out, and whether the crystal can be so doped or so heated isn't calculated.", "The remaining notes are on the crystal's structure and ground state.", "The gap in r²SCAN is typically 20 to 30% too narrow, by our tests."], "caution": "Some of these results are doubtful; see the notes after them.", "values": {"net_doping_per_cm3": [1e+18, 1e+19, 1e+20, 1e+21], "seebeck_coefficient_microvolt_per_K": {"300 K": [788, 590, 392, 196], "600 K": [859, 660, 462, 265], "900 K": [902, 704, 505, 308]}, "seebeck_coefficient_with_scattering_by_density_of_states_microvolt_per_K": {"300 K": [768, 570, 373, 184], "600 K": [848, 650, 452, 256], "900 K": [902, 704, 506, 310]}, "seebeck_coefficient_by_axis_microvolt_per_K": {"best conducting": {"300 K": [787, 589, 390, 192], "600 K": [841, 643, 444, 246], "900 K": [868, 670, 472, 273]}, "second": {"300 K": [781, 582, 384, 190], "600 K": [843, 645, 446, 248], "900 K": [977, 778, 580, 383]}, "third": {"300 K": [805, 606, 409, 222], "600 K": [918, 720, 522, 327], "900 K": [870, 672, 474, 274]}}, "conductivity_over_relaxation_time_1e18_per_ohm_m_s": {"300 K": [0.0017, 0.017, 0.16, 1.5], "600 K": [0.0011, 0.011, 0.11, 1.1], "900 K": [0.00096, 0.0096, 0.096, 0.93]}, "conductivity_over_relaxation_time_by_axis_1e18_per_ohm_m_s": {"best conducting": {"300 K": [0.0029, 0.029, 0.28, 2.6], "600 K": [0.0019, 0.018, 0.18, 1.7], "900 K": [0.0014, 0.014, 0.14, 1.3]}, "second": {"300 K": [0.0013, 0.013, 0.13, 1.1], "600 K": [0.00082, 0.0082, 0.082, 0.77], "900 K": [0.00088, 0.0088, 0.088, 0.89]}, "third": {"300 K": [0.0008, 0.008, 0.079, 0.72], "600 K": [0.00077, 0.0077, 0.077, 0.77], "900 K": [0.00062, 0.0062, 0.061, 0.59]}}, "fermi_level_below_the_valence_band_top_eV": {"300 K": [-0.19, -0.13, -0.07, 0.0], "600 K": [-0.42, -0.31, -0.19, -0.06], "900 K": [-0.67, -0.5, -0.32, -0.13]}, "conductivity_mass_in_electron_masses": {"300 K": [17, 17, 17, 19], "600 K": [25, 25, 25, 26], "900 K": [29, 29, 30, 30]}, "seebeck_mass_in_electron_masses": {"300 K": [9.8, 9.8, 9.8, 9.3], "600 K": [8.5, 8.5, 8.4, 8.3], "900 K": [7.9, 7.9, 7.9, 7.8]}, "highest_power_factor_over_relaxation_time_1e10_W_per_m_K2_s": {"300 K": 5.7, "600 K": 7.7, "900 K": 8.9}, "doping_at_that_power_factor_per_cm3": {"300 K": 1e+21, "600 K": 1e+21, "900 K": 1e+21}, "seebeck_coefficient_at_that_power_factor_microvolt_per_K": {"300 K": 196, "600 K": 265, "900 K": 308}, "gap_of_these_bands_eV": 3.92}, "structure": {"cell": {"a": 10.28, "b": 7.214, "c": 10.733, "beta": 118.1}, "sites": [["K", "8f", 0.1659, 0.107, 0.0937], ["K", "8f", 0.1726, 0.4203, 0.5767], ["Be", "4e", 0, 0.2314, 0.25], ["Be", "4e", 0, 0.5197, 0.25], ["Be", "4e", 0, 0.8096, 0.25], ["O", "4e", 0, 0.021, 0.25], ["O", "8f", 0.052, 0.324, 0.8783], ["O", "8f", 0.1274, 0.3609, 0.2672]], "relaxed_in": "r²SCAN", "starting_structure": "a calculated one from the Materials Project"}, "ground_state": {"method": "r²SCAN", "program": "dft", "energy_above_hull_meV_per_atom": 0, "magnetic_order": "none"}, "notes_on_the_results": {"notes": ["The holes are so heavy that they may hop rather than move in bands, which the calculation assumes.", "The bands have a gap of 3.92 eV, against a gap of 3.92 eV without spin–orbit coupling.", "Within 0.3 eV of their top, the valence bands have maxima at a point near k = (0.53, 0, −0.71) (2 valleys), at the zone-boundary point k = (0, 0, 0.5) (one valley, 0.06 eV lower), at Γ (one valley, 0.07 eV lower), at the zone-boundary point k = (1, 0, −0.5) (one valley, 0.15 eV lower) and further off at other points. Here k is in the reciprocal axes of the conventional cell. Valleys with a barrier of under 15 meV between them count as one. Where two bands cross, the interpolation can make the crossing look like a valley.", "The sums count the calculated bands' states within 1.2 eV of the band edges, with BoltzTraP2's limit on the Fermi function's argument (fd._FD_XMAX) set to 60. For the second set, our script finds the mean squared velocity at each energy in bins of 0.005 meV, on up to eight randomly shifted k-meshes.", "BoltzTraP2 interpolated the bands from 990 k-points that symmetry leaves distinct, and misses further points near the edges by about 1 meV. The crystal's lattice planes lie up to 9.5 Å apart, so each k-point near a band edge was put on a line of 16 across the zone, at right angles to those planes. As a check, the sums were repeated with lines of half as many, and with a Fourier series that is smoother from one line to the next, each time with other random shifts. That changes the given tables of Seebeck coefficients and conductivities by 3% or less, with a coefficient's size taken as at least 86 μV/K and at most 500.", "The highest power factor is sought among the dopings of 10¹⁷ to 10²¹ per cm³ that give the coefficient the carriers' own sign, and leave the Fermi level within 0.5 eV of the gap. At 300, 600 and 900 K it is still rising at one of those limits."]}, "run_times": {"this_property": ["r²SCAN+SOC single point with band energies, 3 runs (24 atoms, 40 k-points): from 26 s (bands at 12 k-points) to 65 s (bands at 77 k-points) on 16 vCPUs (Intel Xeon), summing to 2.3 min.", "r²SCAN+SOC single point with band energies, 4 runs (24 atoms, 40 k-points, bands at 227 k-points): 1.8 to 3.2 min each on 16 vCPUs (Intel Xeon), summing to 11 min.", "BoltzTraP2, band interpolation and Boltzmann transport, 3 runs (24 atoms, 17 bands): from 38 s (990 irreducible k-points) to 43 s (502 irreducible k-points) on 4 vCPUs (AMD EPYC), summing to 2.0 min.", "BoltzTraP2, band interpolation and search for valleys (24 atoms, 17 bands, 88 irreducible k-points): 2 s on 4 vCPUs (AMD EPYC).", "Together these used 3.6 vCPU-hours."]}}